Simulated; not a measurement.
{"formula": "BaGa", "space_group": "R-3m", "property": "optical response and colour of a metal", "method": {"name": "r²SCAN+rVV10", "program": "dft", "known_error": "In our tests on 21 metals, its reflectance near 633 nm missed the measured one by 4 percentage points in the median, but by 19 to 28 in copper, TiN and AuAl₂, and in an earlier test by 38 in VN."}, "notes": ["The spectrum is that of independent particles, without local fields or spin–orbit coupling. The free electrons' damping isn't calculated, but taken as 0.1 eV. The transitions between bands are smeared by 0.1 eV, and their lifetimes, which would smooth peaks and dips, are left out.", "A reflectance is a flat surface's at normal incidence, and the colour is that of its mirror reflection in daylight. They and ε are means over polarisations. The film is free-standing and has that mean ε, and the sunlight is AM1.5G. The sphere is far smaller than the wavelength, and a value for a range is a mean over photon energy.", "Local fields would change ε most for light polarised perpendicular to its layers.", "The lowest plasmon is taken as the first energy at which ε₁ rises through zero with an ε₂ under 2, or under 5 if that zero is sharp. The strongest peak of energy loss can lie far higher. Over 8 eV ε₁ often grazes zero, so the plasmon can be many eV wide, and another zero could have counted. Its energy hasn't been tested against measurement."], "caution": "The crystal's structure or ground state is in some doubt; see the notes after the results.", "values": {"unscreened_plasma_energy_of_free_electrons_eV": 1.66, "least_unscreened_plasma_energy_over_polarisations_eV": 1.5, "polarisation_of_plasmon_and_onset": "across c", "lowest_plasmon_eV": 9.29, "interband_onset_eV": null, "reflectance_percent": {"450 nm": 44, "550 nm": 44, "633 nm": 49, "650 nm": 49}, "permittivity_at_633_nm": {"ε1": -0.94, "ε2": 16}, "interband_ε2": {"0.5 eV": 34, "0.75 eV": 23, "1 eV": 22, "1.25 eV": 16, "1.5 eV": 16, "2 eV": 16, "3 eV": 5.5, "5 eV": 5.0}, "plasmonic_quality_−ε1/ε2_at_633_nm": 0.06, "colour_CIELAB": {"L*": 73, "a*": 4, "b*": 3, "C*": 4}, "sunlight_absorbed_by_an_opaque_piece_percent": 53, "daylight_through_a_10_nm_film_percent": 38, "width_of_hyperbolic_range_eV": 0.0, "absorption_of_a_small_sphere_in_water_um2_per_um3": {"400 to 700 nm": 25, "700 to 1350 nm": 7.8}, "mean_interband_ε2_from_800_to_2500_nm": 21}, "structure": {"cell": {"a": 4.42, "c": 27.345}, "sites": [["Ba", "6c", 0, 0, 0.087], ["Ga", "6c", 0, 0, 0.3333]], "relaxed_in": "r²SCAN+rVV10", "starting_structure": "a calculated one from the Alexandria database"}, "ground_state": {"method": "r²SCAN+rVV10", "program": "dft", "energy_above_hull_meV_per_atom": 18, "magnetic_order": "none"}, "notes_on_the_results": {"notes": ["The free electrons' plasma energy is 1.66 eV (1.7 across c and 1.5 along c). The plasmon is given for light polarised across c, where the crystal conducts best. That polarisation's ε₁ first rises through zero at 0.62 eV, but with an ε₂ of 29 that is too damped to count as a plasmon. The lowest zero that is sharp, or has little loss, is the plasmon at 9.29 eV.", "Up to 8 eV, the mean ε₂ of the transitions between bands has a local peak of 7.5 at 3.6 eV. For light polarised across c, the ε₂ of the transitions between bands is already over 1 at 0.3 eV, the lowest energy that is looked at, so no onset is given. A clear window, in which it stays under 1 just above the plasmon, is looked for only where the plasmon lies under 5 eV.", "At 633 nm, by axis, ε is −1.0 + 21i across c and −0.80 + 6.0i along c. Depending on the polarisation, it reflects 55% across c and 37% along c, a contrast of 18 points.", "Between 0.5 and 5 eV, a small sphere of it in water absorbs with its most prominent peak at 3.00 eV, where its cross-section for each volume is 44 μm² per μm³ and ε is −2.0 + 5.7i for the polarisation that absorbs most. By 5 eV that cross-section has risen further, to 104. The sphere's plasmon needs ε₁ near −3.5 and a small ε₂.", "From 3.40 eV to 4.63 eV, ε₁ is negative for one polarisation and positive for another, and that is the widest of several such stretches. But to count as hyperbolic it has to be larger in size than ε₂ in both, and no such range is 0.05 eV wide. Within that stretch it comes nearest at 4.19 eV, where ε is −3.1 + 5.8i across c and 4.1 + 7.7i along c.", "The remaining notes are on the crystal's structure and ground state.", "The crystal lies 18 meV per atom above another structure of this formula, one built by analogy with a form of EuGa, in space group P-1."]}, "run_times": {"this_property": ["r²SCAN+rVV10 single point with independent-particle optics (4 atoms, 400 k-points, 51 empty bands, k·p interpolation between the k-points): 15 min on 4 vCPUs (AMD EPYC)."]}}